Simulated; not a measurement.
{"material": "amorphous SiO₂/largely crystalline HfO₂ with an oxide layer of 75% Sr and 25% Mg", "family": "dipole layers between amorphous silica and largely crystalline hafnia", "design": {"dopant": "Mg", "codopant": "Sr", "share": 75}, "added_cations_1e14_per_cm2": {"Mg": 1.81, "Sr": 5.44}, "method": "Learned potentials made this structure. NEP89 quenched the two films, and PET-MAD relaxed them, and then, with every mass set to 25 u, melted the middle of the stack at 5000 K, held it at 3200 K for 4.5 ps, cooled it to 1400 K in 9 ps and then to 100 K, and relaxed it. r²SCAN at 500 eV (PAW, Γ point, dipole correction) then relaxed it for up to 12 steps, towards 0.12 eV/Å. Atoms tagged 0 stayed where the potentials put them, and those tagged 2 moved as one body. The undoped stacks' and crystalline oxides' values were calculated beforehand in the DFT code, with the same PAW files. A threshold shift is the vacuum step of a blank, which is the same stack with a layer of HfO₂, less this stack's.", "check_against_measurements": "This method missed its check: for six elements, differences between mean shifts were 0.32 V off, where 0.25 was allowed and predicting no change gives 0.44. That supports a large change's direction, and not its size. The other quantities are unchecked. Measured with Sr alone, in other stacks: the most negative of five caps of unknown dose (Kirsch et al., Applied Physics Letters, 2008), whose shifts were 0.25 to 0.6 V in size (Sivasubramani et al., VLSI Symposium 2007).", "limits": "There is no silicon channel, gate metal or fixed charge, and the layer was put at the interface by hand. The potentials have no explicit long-range electrostatics. PET-MAD's energies favour large dipoles more than r²SCAN's do, so it probably exaggerates differences between layers. The slab's free faces can set its gap. The melt's height is fixed by an assumed volume for each oxide, which the added thickness mostly repeats.", "note": "This is one small glass. Its step scatters from glass to glass by 0.6 to 1.2 V, depending on the layer, so only the mean of many is a prediction. A state's shares are as the DFT code divides it among the atoms, and another division would give other shares.", "zero_of_the_shifts": "The blank only adds HfO₂ to HfO₂, which should shift nothing, yet its vacuum step lies 0.26 ± 0.05 V from that of the stack with no layer, for an unknown cause. So the zero of these shifts is unsure by about that much, and those from the blank were mostly more negative than the measured ones.", "threshold_shift_of_all_cells_V": {"mean": -1.016, "standard_error": 0.078, "cells": 127, "mean_from_the_stack_with_no_layer": -0.744}, "r2SCAN": {"vacuum_step_hafnia_less_silica_eV": 0.703, "slab_gap_eV": 3.248, "highest_filled_state_shares": {"O": 0.96, "Si": 0.0, "Hf": 0.04, "Sr": 0.0, "Mg": 0.0}, "lowest_empty_state_shares": {"O": 0.62, "Si": 0.37, "Hf": 0.0, "Sr": 0.01, "Mg": 0.0}, "threshold_shift_V": -2.321, "largest_force_left_eV_per_angstrom": 0.06, "dopants": {"Mg": {"effective_coordination_number": 4.33, "oxygen_bond_angstrom": 2.017, "share_of_its_oxygens_on_Si": 0.11, "share_of_its_oxygens_on_Hf": 0.89}, "Sr": {"effective_coordination_number": 5.15, "oxygen_bond_angstrom": 2.517, "share_of_its_oxygens_on_Si": 0.6, "share_of_its_oxygens_on_Hf": 0.52}}, "Si_O_Si_bridges": 42, "oxygens_on_one_Si": 11, "O_O_bonds": 0}, "structure_from_the_learned_potentials": {"cell_angstrom": [10.5, 10.5, 29.0], "elements": "O O O O O O Si Si O Si Si O Si Si O O O Si O O O O O Si O Si O O O O O O Si O O Si Si Si O Si O O O O Si O O O Si O O Si Si Si O Si O O O Si O Si O O O Si O O O Si O O O Hf O Hf O O Hf O O O O O Hf Hf O O O O O O Hf O Hf O O O O Hf O O O O O O Hf Hf Hf Hf O O Hf O O O Hf Hf O O O Hf O O O Hf Hf Hf O Hf O O O Hf Hf O O Hf O O O O O Hf O Sr Sr O O O O Sr O Mg O Mg O Sr Sr Sr", "tags": "0100101101011100000011111000011001011101100101010000111000100011111111112112211222121222121121121111222111121211222221222121222221211211121121111111111111111111", "positions_angstrom": [[6.141, 8.973, 7.425], [10.48, 5.235, 11.153], [9.391, 1.949, 9.185], [10.166, 5.298, 6.379], [0.88, 7.665, 10.005], [6.963, 2.756, 8.538], [8.355, 3.208, 9.296], [0.177, 8.206, 13.926], [1.742, 6.793, 5.607], [4.82, 8.688, 10.397], [8.683, 5.002, 6.985], [8.774, 0.215, 11.277], [9.216, 4.028, 12.099], [6.046, 0.932, 13.957], [5.403, 3.307, 6.58], [3.148, 7.397, 7.784], [1.824, 9.548, 8.108], [3.17, 6.574, 6.379], [3.683, 3.306, 8.558], [4.172, 9.455, 9.175], [6.417, 8.548, 10.215], [7.559, 0.287, 13.693], [8.873, 7.222, 10.411], [3.583, 3.165, 10.133], [4.317, 7.093, 10.516], [0.199, 6.823, 6.13], [8.494, 9.266, 6.701], [4.538, 7.1, 5.651], [6.724, 8.22, 5.13], [4.061, 1.665, 10.453], [2.977, 1.3, 12.766], [7.877, 6.436, 6.764], [0.592, 8.653, 8.695], [2.072, 3.508, 10.593], [10.077, 9.801, 9.179], [9.02, 0.403, 9.672], [10.344, 6.916, 11.016], [7.404, 7.537, 11.011], [7.638, 0.006, 8.94], [5.731, 6.748, 15.317], [4.981, 10.299, 14.39], [3.407, 5.007, 6.631], [8.854, 4.558, 8.559], [2.26, 5.014, 12.755], [5.357, 8.448, 6.068], [8.448, 4.504, 13.342], [4.016, 9.436, 6.41], [5.978, 2.267, 14.887], [8.147, 7.855, 5.919], [7.968, 3.675, 6.3], [6.979, 1.038, 6.592], [7.304, 10.127, 7.413], [4.159, 0.812, 11.856], [5.22, 5.722, 10.099], [6.625, 0.185, 16.583], [4.506, 4.257, 7.547], [0.11, 7.644, 7.532], [5.345, 5.358, 8.46], [5.318, 5.989, 13.951], [3.329, 9.028, 7.859], [9.567, 7.525, 5.151], [6.842, 2.643, 6.928], [8.272, 3.538, 10.874], [7.704, 8.43, 12.354], [4.342, 9.631, 11.644], [8.428, 9.886, 12.637], [4.556, 4.378, 10.786], [10.072, 7.623, 15.27], [6.628, 6.09, 10.853], [1.28, 4.226, 11.807], [0.051, 7.332, 12.535], [9.771, 9.591, 13.513], [10.34, 3.524, 23.868], [5.098, 9.375, 16.214], [2.111, 7.042, 18.59], [10.338, 10.215, 22.343], [5.089, 9.096, 22.055], [6.906, 2.222, 19.952], [5.264, 8.332, 19.892], [5.088, 6.374, 21.856], [5.089, 3.845, 22.046], [6.837, 3.525, 23.866], [1.491, 9.788, 18.368], [8.588, 9.1, 22.05], [6.955, 0.683, 18.536], [6.839, 4.963, 22.336], [10.341, 6.331, 23.808], [10.336, 1.081, 23.82], [10.308, 2.154, 19.78], [1.588, 9.095, 22.051], [10.371, 4.547, 20.252], [3.312, 4.528, 20.289], [1.588, 7.622, 23.44], [3.374, 9.431, 20.218], [5.034, 3.082, 19.877], [8.59, 3.85, 22.054], [1.738, 1.792, 18.275], [0.203, 1.178, 16.374], [5.069, 1.602, 18.317], [6.491, 5.635, 18.423], [5.096, 1.124, 21.859], [8.589, 6.377, 21.853], [3.336, 8.771, 23.87], [6.831, 9.859, 20.225], [5.01, 4.205, 18.208], [6.777, 4.685, 20.235], [8.629, 3.417, 19.652], [1.589, 2.376, 23.444], [8.671, 8.611, 19.906], [5.088, 7.624, 23.443], [10.132, 7.445, 19.435], [10.487, 4.175, 15.923], [10.341, 4.961, 22.337], [3.339, 6.328, 23.812], [1.593, 6.372, 21.854], [10.337, 8.772, 23.867], [3.339, 10.209, 22.342], [1.433, 8.346, 19.774], [6.838, 6.331, 23.811], [6.839, 8.773, 23.868], [8.59, 1.13, 21.859], [3.286, 0.396, 18.667], [1.591, 3.843, 22.05], [8.342, 4.697, 18.117], [3.34, 3.522, 23.867], [3.34, 4.961, 22.337], [8.588, 7.627, 23.438], [5.09, 2.377, 23.441], [3.341, 1.08, 23.811], [10.373, 0.703, 18.395], [1.585, 1.123, 21.862], [7.135, 7.446, 19.287], [4.799, 6.732, 18.911], [6.839, 10.215, 22.344], [1.327, 2.977, 16.558], [10.307, 9.922, 20.275], [1.699, 8.664, 14.028], [8.589, 2.377, 23.445], [5.058, 9.468, 18.299], [3.584, 0.261, 16.618], [6.843, 1.082, 23.819], [3.019, 2.855, 15.535], [8.524, 1.904, 18.055], [1.595, 3.262, 19.856], [1.774, 4.286, 18.083], [8.156, 3.778, 15.691], [4.318, 3.738, 13.585], [8.699, 9.805, 18.257], [6.646, 8.121, 15.402], [6.45, 5.702, 16.348], [0.114, 3.194, 12.337], [2.051, 0.394, 14.709], [5.585, 1.393, 12.445], [4.637, 2.049, 16.419], [4.31, 7.501, 15.79], [3.316, 5.528, 18.58], [3.321, 1.977, 20.072], [8.582, 9.495, 15.828], [0.074, 6.092, 17.443], [3.358, 7.232, 13.239]]}, "structure_after_r2SCAN": {"cell_angstrom": [10.5, 10.5, 29.0], "elements": "O O O O O O Si Si O Si Si O Si Si O O O Si O O O O O Si O Si O O O O O O Si O O Si Si Si O Si O O O O Si O O O Si O O Si Si Si O Si O O O Si O Si O O O Si O O O Si O O O Hf O Hf O O Hf O O O O O Hf Hf O O O O O O Hf O Hf O O O O Hf O O O O O O Hf Hf Hf Hf O O Hf O O O Hf Hf O O O Hf O O O Hf Hf Hf O Hf O O O Hf Hf O O Hf O O O O O Hf O Sr Sr O O O O Sr O Mg O Mg O Sr Sr Sr", "tags": "0100101101011100000011111000011001011101100101010000111000100011111111112112211222121222121121121111222111121211222221222121222221211211121121111111111111111111", "positions_angstrom": [[6.141, 8.973, 7.425], [10.514, 5.22, 11.107], [9.391, 1.949, 9.185], [10.166, 5.298, 6.379], [0.89, 7.66, 9.986], [6.963, 2.756, 8.538], [8.356, 3.207, 9.306], [0.228, 8.177, 13.894], [1.742, 6.793, 5.607], [4.825, 8.686, 10.402], [8.683, 5.002, 6.985], [8.784, 0.204, 11.277], [9.24, 4.056, 12.085], [6.093, 0.876, 13.967], [5.403, 3.307, 6.58], [3.148, 7.397, 7.784], [1.824, 9.548, 8.108], [3.17, 6.574, 6.379], [3.683, 3.306, 8.558], [4.172, 9.455, 9.175], [6.421, 8.536, 10.212], [7.618, 0.261, 13.708], [8.884, 7.209, 10.397], [3.604, 3.152, 10.14], [4.32, 7.09, 10.498], [0.199, 6.823, 6.13], [8.494, 9.266, 6.701], [4.538, 7.1, 5.651], [6.724, 8.22, 5.13], [4.107, 1.66, 10.456], [3.053, 1.343, 12.79], [7.877, 6.436, 6.764], [0.592, 8.653, 8.695], [2.086, 3.471, 10.588], [10.077, 9.801, 9.179], [9.022, 0.402, 9.681], [10.36, 6.897, 11.0], [7.418, 7.527, 11.009], [7.638, 0.006, 8.94], [5.819, 6.687, 15.311], [5.038, 10.227, 14.373], [3.407, 5.007, 6.631], [8.854, 4.558, 8.559], [2.288, 4.986, 12.742], [5.357, 8.448, 6.068], [8.5, 4.593, 13.319], [4.016, 9.436, 6.41], [6.016, 2.215, 14.882], [8.147, 7.855, 5.919], [7.968, 3.675, 6.3], [6.979, 1.038, 6.592], [7.304, 10.127, 7.413], [4.212, 0.813, 11.869], [5.224, 5.72, 10.104], [6.683, 0.13, 16.573], [4.506, 4.257, 7.547], [0.11, 7.644, 7.532], [5.345, 5.358, 8.46], [5.409, 5.931, 13.936], [3.329, 9.028, 7.859], [9.567, 7.525, 5.151], [6.842, 2.643, 6.928], [8.277, 3.544, 10.878], [7.717, 8.42, 12.344], [4.343, 9.632, 11.636], [8.46, 9.862, 12.641], [4.566, 4.374, 10.777], [10.156, 7.6, 15.249], [6.635, 6.085, 10.841], [1.302, 4.206, 11.799], [0.06, 7.286, 12.516], [9.814, 9.551, 13.478], [10.406, 3.425, 23.874], [5.175, 9.311, 16.234], [2.18, 6.94, 18.628], [10.404, 10.115, 22.348], [5.154, 8.997, 22.061], [6.974, 2.112, 19.968], [5.332, 8.227, 19.905], [5.154, 6.275, 21.862], [5.155, 3.745, 22.052], [6.902, 3.426, 23.871], [1.56, 9.682, 18.375], [8.654, 9.0, 22.055], [7.023, 0.592, 18.562], [6.904, 4.864, 22.342], [10.407, 6.231, 23.813], [10.402, 0.982, 23.825], [10.373, 2.05, 19.802], [1.653, 8.995, 22.056], [10.435, 4.449, 20.244], [3.387, 4.414, 20.291], [1.653, 7.523, 23.445], [3.444, 9.331, 20.22], [5.095, 2.982, 19.901], [8.655, 3.75, 22.059], [1.793, 1.69, 18.297], [0.282, 1.07, 16.374], [5.135, 1.494, 18.352], [6.558, 5.538, 18.439], [5.162, 1.024, 21.864], [8.654, 6.278, 21.859], [3.401, 8.671, 23.875], [6.893, 9.758, 20.228], [5.082, 4.091, 18.202], [6.84, 4.582, 20.231], [8.696, 3.321, 19.664], [1.654, 2.276, 23.45], [8.73, 8.514, 19.924], [5.154, 7.524, 23.448], [10.195, 7.367, 19.431], [10.558, 4.083, 15.919], [10.406, 4.862, 22.342], [3.405, 6.228, 23.817], [1.659, 6.272, 21.859], [10.402, 8.672, 23.872], [3.404, 10.109, 22.347], [1.497, 8.252, 19.796], [6.903, 6.232, 23.816], [6.904, 8.673, 23.874], [8.655, 1.03, 21.864], [3.346, 0.294, 18.682], [1.656, 3.743, 22.055], [8.407, 4.595, 18.114], [3.405, 3.423, 23.872], [3.405, 4.861, 22.342], [8.653, 7.528, 23.444], [5.156, 2.278, 23.446], [3.407, 0.981, 23.816], [10.439, 0.598, 18.428], [1.65, 1.023, 21.867], [7.2, 7.347, 19.291], [4.866, 6.637, 18.915], [6.904, 10.115, 22.349], [1.384, 2.883, 16.582], [10.369, 9.826, 20.273], [1.749, 8.649, 13.926], [8.655, 2.277, 23.451], [5.132, 9.361, 18.298], [3.665, 0.183, 16.619], [6.909, 0.983, 23.824], [3.082, 2.78, 15.563], [8.598, 1.803, 18.07], [1.656, 3.162, 19.883], [1.836, 4.186, 18.094], [8.222, 3.764, 15.688], [4.342, 3.689, 13.651], [8.753, 9.706, 18.262], [6.735, 8.057, 15.402], [6.503, 5.636, 16.352], [0.118, 3.194, 12.322], [2.142, 0.331, 14.736], [5.661, 1.332, 12.436], [4.715, 2.002, 16.471], [4.382, 7.438, 15.753], [3.388, 5.427, 18.597], [3.387, 1.86, 20.086], [8.672, 9.467, 15.845], [0.154, 5.988, 17.493], [3.44, 7.186, 13.318]]}, "run_times": ["melt and quench of 2 cells with the learned potential PET-MAD, 64 runs (160 atoms): 2,063 to 6,401 s each on 4 vCPUs (AMD EPYC, Intel Xeon).", "r²SCAN relaxation, 127 runs (160 atoms): 87 to 799 s each on 16 vCPUs (AMD EPYC, Intel Xeon).", "HSE06 single point, 4 runs (160 atoms): 402 to 529 s each on 16 vCPUs (AMD EPYC)."]}